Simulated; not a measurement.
{"formula": "ZnAl2Se4", "space_group": "I-4", "property": "Raman spectrum", "method": {"name": "harmonic modes at Γ, from force constants, Born charges and Raman tensors by perturbation theory in r²SCAN, with Placzek's formula for a powder's areas at 532 nm and 300 K, off resonance", "program": "The DFT code, with our own scripts for the modes, their symmetries and their areas", "known_error": "In our tests on 40 insulators, half of 110 measured Raman lines were met within 1.4%, and nine in ten within 7%; the line of largest area was the one that is measured strongest in 8 of 10 crystals (whose spectra we took from memory), and no efficiency was set against a measured one."}, "notes": ["Strongest means of largest area. Widths aren't calculated, and a narrow line may stand taller.", "Stability away from Γ wasn't calculated.", "The remaining notes are on the crystal's structure and ground state.", "The gap in r²SCAN is typically 20 to 30% too narrow, by our tests."], "caution": "Some of these results are doubtful; see the notes after them.", "values": {"lines_allowed_by_symmetry": 13, "strongest_line_cm-1": 140, "strongest_line_percent_of_area": 69, "strongest_line_efficiency_1e-9_per_cm_per_sr": 1200, "total_efficiency_1e-9_per_cm_per_sr": 1700, "lines": [{"frequency_cm-1": 85, "symmetry": "E", "area_percent_of_strongest": 20, "kinetic_energy_and_motion": "Se 69%, Zn 27%"}, {"frequency_cm-1": 103, "symmetry": "B", "area_percent_of_strongest": 2, "kinetic_energy_and_motion": "Zn 44%, Se 43%"}, {"frequency_cm-1": 126, "symmetry": "E", "area_percent_of_strongest": 6, "kinetic_energy_and_motion": "Se 73%, Al 18%"}, {"frequency_cm-1": 138, "symmetry": "B", "area_percent_of_strongest": 5, "kinetic_energy_and_motion": "Se 88%"}, {"frequency_cm-1": 140, "symmetry": "A", "area_percent_of_strongest": 100, "kinetic_energy_and_motion": "Se 100%"}, {"frequency_cm-1": 187, "symmetry": "A", "area_percent_of_strongest": 5, "kinetic_energy_and_motion": "Se 100%"}, {"frequency_cm-1": 194, "symmetry": "E", "area_percent_of_strongest": 1, "kinetic_energy_and_motion": "Se 51%, Zn 48%; stretches Zn–Se"}, {"frequency_cm-1": 213, "symmetry": "A", "area_percent_of_strongest": 1, "kinetic_energy_and_motion": "Se 100%"}, {"frequency_cm-1": 215, "symmetry": "B", "area_percent_of_strongest": 1, "kinetic_energy_and_motion": "Se 61%, Zn 39%; stretches Zn–Se"}, {"frequency_cm-1": 324, "symmetry": "B", "area_percent_of_strongest": "<1", "kinetic_energy_and_motion": "Al 75%, Se 25%; stretches Al–Se"}, {"frequency_cm-1": 336, "symmetry": "E", "area_percent_of_strongest": "<1", "kinetic_energy_and_motion": "Al 79%, Se 21%; stretches Al–Se"}, {"frequency_cm-1": 368, "symmetry": "E", "area_percent_of_strongest": "<1", "kinetic_energy_and_motion": "Al 86%; stretches Al–Se"}, {"frequency_cm-1": 378, "symmetry": "B", "area_percent_of_strongest": "<1", "kinetic_energy_and_motion": "Al 88%; stretches Al–Se"}], "optical_modes_by_where_symmetry_allows_them": {"Raman": "3A", "Raman and infrared": "5B + 5E"}, "mean_electronic_permittivity": 5.64}, "structure": {"cell": {"a": 5.571, "c": 10.909}, "sites": [["Zn", "2a", 0, 0, 0], ["Al", "2b", 0, 0, 0.5], ["Al", "2c", 0, 0.5, 0.25], ["Se", "8g", 0.2385, 0.2511, 0.6313]], "relaxed_in": "r²SCAN", "starting_structure": "a measured one from the Crystallography Open Database"}, "ground_state": {"method": "r²SCAN", "program": "dft", "energy_above_hull_meV_per_atom": 0, "magnetic_order": "none"}, "notes_on_the_results": {"notes": ["With a least direct gap of only 2.87 eV in r²SCAN, the Raman strengths are rough, and in our test a gap of 1.2 eV gave ZnO the wrong strongest line. They grow fast as a gap narrows, so any error in the gap shows in them, and a laser of 2.33 eV that is near the real gap, or above it, gives other strengths, by resonance.", "Polar modes are given at their transverse frequencies, with only the Raman area that is scattered within about 15 cm⁻¹ of those. Their longitudinal and oblique waves scatter at other frequencies, up to 399 cm⁻¹, and are left out of the lines, the total and the shares.", "The remaining notes are on the crystal's structure and ground state.", "Only estimates put some other structures of this formula higher, so one may still be lower. They rest partly on a stored DFT result in the DFT code's r²SCAN+rVV10, shifted by a fit to the scale of the DFT code's r²SCAN, and partly on a structure that a learned potential relaxed, and DFT didn't."]}, "run_times": {"this_property": ["r²SCAN DFPT Γ-point phonons, permittivity and Born charges with their ground state (7 atoms, 5×5×5 k-mesh, 5×5×5 k-mesh for the density and further k-points of its own for the field's response): 28 s on 16 vCPUs (AMD EPYC).", "r²SCAN DFPT Raman tensors and χ⁽²⁾ with their ground state (7 atoms, 4×4×4 k-mesh, 9×9×9 k-mesh for the density and further k-points of its own for the field's response): 1.8 min on 16 vCPUs (AMD EPYC).", "Together these used 36 vCPU-minutes."]}}